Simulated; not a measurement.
{"formula": "Zr5Ti7O24", "space_group": "P2", "property": "spin–orbit splittings at the band edges", "method": {"name": "r²SCAN with spin–orbit coupling", "program": "dft", "known_error": "In our tests on 11 semiconductors with no atom heavier than tellurium, r²SCAN's split-off energies were typically 5% under the measured ones (in Carrier and Wei, arXiv:cond-mat/0403409), while its gaps are usually too narrow, and its spin splittings have had only one test against measurement (Sakano et al., arXiv:1205.3005)."}, "notes": ["The bands, and so the gap, were made self-consistent with spin–orbit coupling, with no atom moved.", "The remaining notes are on the crystal's structure and ground state.", "In a wide-gap oxide of Ti, V, Nb, Ta, Mo or W, the gap in r²SCAN is typically 0 to 15% below the measured edge of absorption, by our tests."], "structure": {"cell": {"a": 4.804, "b": 5.488, "c": 14.972, "beta": 92.28}, "sites": [["Zr", "1a", 0, 0, 0], ["Zr", "1b", 0, 0.4078, 0.5], ["Zr", "1c", 0.5, 0.4903, 0], ["Zr", "2e", 0.0207, 0.9733, 0.3349], ["Ti", "1d", 0.5, 0.8621, 0.5], ["Ti", "2e", 0.024, 0.382, 0.1716], ["Ti", "2e", 0.4742, 0.5033, 0.6698], ["Ti", "2e", 0.4783, 0.8814, 0.834], ["O", "2e", 0.1919, 0.3035, 0.9349], ["O", "2e", 0.197, 0.0775, 0.7815], ["O", "2e", 0.2201, 0.2861, 0.6152], ["O", "2e", 0.2209, 0.5853, 0.7682], ["O", "2e", 0.2464, 0.0836, 0.4479], ["O", "2e", 0.2574, 0.3019, 0.276], ["O", "2e", 0.2423, 0.7638, 0.5922], ["O", "2e", 0.2741, 0.0939, 0.1084], ["O", "2e", 0.2714, 0.588, 0.113], ["O", "2e", 0.2812, 0.7942, 0.9378], ["O", "2e", 0.2915, 0.5891, 0.4279], ["O", "2e", 0.3386, 0.8048, 0.2728]], "relaxed_in": "r²SCAN", "starting_structure": "a calculated one from the Alexandria database"}, "values": {"r²SCAN_gap_without_the_coupling_eV": 3.3, "r²SCAN_gap_with_the_coupling_eV": 3.29, "valence_top_at": "Γ", "conduction_bottom_at": "Γ", "valence_spin_splitting_meV": 0, "valence_spin_splitting_coefficient_α_eV_Å": "under 0.05", "conduction_spin_splitting_meV": 0, "conduction_spin_splitting_coefficient_α_eV_Å": "under 0.05"}, "ground_state": {"method": "r²SCAN", "program": "dft", "energy_above_hull_meV_per_atom": 27, "magnetic_order": "none"}, "notes_on_the_results": {"notes": ["Without the coupling, neither edge is a threefold level that lies clear of the other bands, so no split-off energy is given.", "Spins at the valence edge: the band's two branches lie within 1 meV of each other. Near Γ they have no splitting that is linear in k, or one with a coefficient under 0.05 eV Å.", "Spins at the conduction edge: the band's two branches lie within 1 meV of each other. Near Γ they have no splitting that is linear in k, or one with a coefficient under 0.05 eV Å. The fit gives about 0.025, which is too small to be resolved here.", "The remaining notes are on the crystal's structure and ground state.", "Another structure of this formula, one from the Materials Project in space group Pc, lies 13 meV per atom below the crystal."]}, "run_times": {"this_property": ["r²SCAN+SOC single point with band energies (36 atoms, 24 k-points, with a search for the band edges over many further k-points): 2.6 min on 16 vCPUs (AMD EPYC)."]}}